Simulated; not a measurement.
{"formula": "Sc2IrPtIn4", "space_group": "Amm2", "property": "electric field gradients and quadrupole couplings", "method": {"name": "r²SCAN", "program": "dft", "known_error": "These runs use's own PAW data, which differ from the ground state's."}, "notes": ["The gradients are for atoms at rest. Vzz is the tensor's principal value of largest size. A coupling is the size of eQVzz/h, for the isotope's tabulated quadrupole moment Q (Stone, IAEA, INDC(NDS)-0833, 2021). A site's number counts its element's sites in the structure's order.", "Spin–orbit coupling is left out, which can move the gradients at and beside Ir, Pt and In. In our tests it moved some heavy elements' by next to nothing, and Bi's in Bi₂Se₃ by over half.", "We haven't compared a gradient at Pt with measurement, so the known error doesn't cover it."], "caution": "The crystal's structure or ground state is in some doubt; see the notes after the results.", "structure": {"cell": {"a": 8.518, "b": 3.775, "c": 10.22}, "sites": [["Sc", "2a", 0, 0, 0], ["Sc", "2b", 0.5, 0, 0.1347], ["Ir", "2a", 0, 0, 0.3117], ["Pt", "2b", 0.5, 0, 0.8334], ["In", "4c", 0.2026, 0, 0.7098], ["In", "4c", 0.2939, 0, 0.4348]], "relaxed_in": "r²SCAN", "starting_structure": "a calculated one from the Open Quantum Materials Database"}, "values": {"sites": {"Sc1": {"Vzz_1e21_V_per_m2": 5.52, "asymmetry": 0.5, "isotope": "45Sc", "quadrupole_coupling_size_MHz": 29.4, "highest_NQR_line_MHz": 6.13}, "Sc2": {"Vzz_1e21_V_per_m2": 4.73, "asymmetry": 0.54, "isotope": "45Sc", "quadrupole_coupling_size_MHz": 25.1, "highest_NQR_line_MHz": 5.22}, "Ir": {"Vzz_1e21_V_per_m2": 14.5, "asymmetry": 0.28, "Vzz_axis": "along b", "isotope": "191Ir", "quadrupole_coupling_size_MHz": 286, "highest_NQR_line_MHz": 145}, "Pt": {"Vzz_1e21_V_per_m2": 16.4, "asymmetry": 0.13}, "In1": {"Vzz_1e21_V_per_m2": -9.9, "asymmetry": 0.33, "isotope": "115In", "quadrupole_coupling_size_MHz": 185, "highest_NQR_line_MHz": 30.5}, "In2": {"Vzz_1e21_V_per_m2": -10.3, "asymmetry": 0.28, "isotope": "115In", "quadrupole_coupling_size_MHz": 193, "highest_NQR_line_MHz": 31.9}}}, "ground_state": {"method": "r²SCAN", "program": "dft", "energy_above_hull_meV_per_atom": 38, "magnetic_order": "none"}, "notes_on_the_results": {"notes": ["By Löwdin's projections in the DFT code, Ir's d orbitals hold 8.21 electrons, and dxy + dx²−y² − (dxz + dyz)/2 − dz² is −0.04, with z along the axis of Vzz. These counts move charge from anions to cations, so they compare only between sites with like neighbours, and to about 0.03 electron. A positive imbalance makes Vzz more positive, but uneven p orbitals, which aren't counted, often outweigh it.", "The gradient at Pt is what is left of large parts that cancel.", "The gradient at Ir is less sure than the known error says.", "At Sc1, Sc2, Pt, In1 and In2, a coarser mesh of k-points may change the gradient by up to a quarter, or by 0.04 × 10²¹ V/m² where it is small.", "The remaining notes are on the crystal's structure and ground state.", "The crystal's relaxation moved far from the starting structure."]}, "run_times": {"this_property": ["r²SCAN single point with electric field gradients (8 atoms, 2,520 k-points): 4.8 min on 4 vCPUs (Intel Xeon).", "r²SCAN single point with electric field gradients on a coarser k-mesh as a check (8 atoms, 1,176 k-points): 1.8 min on 4 vCPUs (Intel Xeon).", "r²SCAN single point (8 atoms, 600 k-points): 30 s on 4 vCPUs (AMD EPYC).", "Together these used 28 vCPU-minutes."]}}